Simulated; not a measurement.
{"formula": "Nb2O5", "space_group": "C2/m", "property": "Seebeck coefficient against doping and temperature", "of": {"carriers": "electrons"}, "method": {"name": "Boltzmann equation at a constant relaxation time, on HSE06's bands with spin–orbit coupling, as our own script fitted them to its levels and r²SCAN's", "program": "The DFT code and BoltzTraP2 26.3.1"}, "notes": ["BoltzTraP2 interpolated the bands from 350 k-points that symmetry leaves distinct, and misses further points near the edges by about 1 meV.", "Each mass is that of one parabolic band with as many electrons and the same conductivity or Seebeck coefficient.", "The values without an axis are for grains of all orientations side by side. In so low a symmetry the axes are the conductivity's principal ones, which are found anew at each doping and temperature.", "While one sign of carrier conducts, the coefficient depends on how the relaxation time changes with energy, and not on its length. The second set of values has scattering in proportion to the density of states, which in doped crystals missed measurements by more, nearly always falling short, and sometimes had the wrong sign.", "Doping only moves the Fermi level in the static crystal's bands, which is crude at 10²¹ per cm³. Phonon drag and polarons are left out, and whether the crystal can be so doped or so heated isn't calculated.", "The remaining notes are on the crystal's structure and ground state.", "The gap in r²SCAN is typically 20 to 30% too narrow, by our tests."], "caution": "Some of these results are doubtful; see the notes after them.", "values": {"net_doping_per_cm3": [1e+18, 1e+19, 1e+20, 1e+21], "seebeck_coefficient_microvolt_per_K": {"300 K": [-463, -269, -104, -40], "600 K": [-560, -363, -180, -78], "900 K": [-628, -431, -243, -112]}, "seebeck_coefficient_with_scattering_by_density_of_states_microvolt_per_K": {"300 K": [-410, -218, -65, 19], "600 K": [-498, -302, -120, 5], "900 K": [-552, -354, -164, -15]}, "seebeck_coefficient_by_axis_microvolt_per_K": {"best conducting": {"300 K": [-461, -267, -109, -51], "600 K": [-570, -374, -192, -92], "900 K": [-645, -448, -261, -126]}, "second": {"300 K": [-467, -273, -102, -12], "600 K": [-552, -354, -169, -34], "900 K": [-606, -408, -217, -66]}, "third": {"300 K": [-458, -263, -97, -80], "600 K": [-550, -353, -171, -129], "900 K": [-634, -437, -254, -158]}}, "conductivity_over_relaxation_time_1e18_per_ohm_m_s": {"300 K": [0.041, 0.41, 3.9, 26], "600 K": [0.038, 0.37, 3.6, 25], "900 K": [0.033, 0.33, 3.1, 23]}, "conductivity_over_relaxation_time_by_axis_1e18_per_ohm_m_s": {"best conducting": {"300 K": [0.055, 0.55, 5.3, 46], "600 K": [0.053, 0.52, 5.1, 45], "900 K": [0.049, 0.49, 4.8, 40]}, "second": {"300 K": [0.055, 0.55, 5.1, 26], "600 K": [0.049, 0.48, 4.5, 23], "900 K": [0.04, 0.4, 3.7, 20]}, "third": {"300 K": [0.013, 0.13, 1.2, 6.0], "600 K": [0.011, 0.11, 1.0, 7.2], "900 K": [0.0096, 0.096, 0.9, 7.5]}}, "fermi_level_above_the_conduction_band_bottom_eV": {"300 K": [-0.07, -0.01, 0.09, 0.34], "600 K": [-0.21, -0.08, 0.06, 0.32], "900 K": [-0.37, -0.19, 0.01, 0.28]}, "conductivity_mass_in_electron_masses": {"300 K": [0.69, 0.69, 0.73, 1.1], "600 K": [0.75, 0.75, 0.79, 1.1], "900 K": [0.86, 0.86, 0.9, 1.2]}, "seebeck_mass_in_electron_masses": {"300 K": [0.79, 0.79, 0.82, 1.3], "600 K": [0.84, 0.84, 0.87, 1.3], "900 K": [0.95, 0.95, 0.99, 1.4]}, "highest_power_factor_over_relaxation_time_1e10_W_per_m_K2_s": {"300 K": 4.3, "600 K": 15, "900 K": 28}, "doping_at_that_power_factor_per_cm3": {"300 K": 7e+19, "600 K": 1e+21, "900 K": 1e+21}, "seebeck_coefficient_at_that_power_factor_microvolt_per_K": {"300 K": -129, "600 K": -78, "900 K": -112}, "with_a_coefficient_of_at_least_100_microvolt_per_K": {"highest_power_factor_over_relaxation_time_1e10_W_per_m_K2_s": {"600 K": 13}, "doping_at_that_power_factor_per_cm3": {"600 K": 4e+20}, "seebeck_coefficient_at_that_power_factor_microvolt_per_K": {"600 K": -100}}, "gap_of_these_bands_eV": 3.72}, "structure": {"cell": {"a": 12.895, "b": 3.824, "c": 3.983, "beta": 90.7}, "sites": [["Nb", "4i", 0.1463, 0, 0.0664], ["O", "2a", 0, 0, 0], ["O", "4i", 0.1487, 0, 0.512], ["O", "4i", 0.3152, 0, 0.996]], "relaxed_in": "r²SCAN", "starting_structure": "a calculated one from the Materials Project"}, "ground_state": {"method": "r²SCAN", "program": "dft", "energy_above_hull_meV_per_atom": 8, "magnetic_order": "none"}, "notes_on_the_results": {"notes": ["The bands are r²SCAN's, corrected by a fit to HSE06's own levels at 69 k-points. Near the edges the fit misses a point that is left out of it by about 1 meV, on average.", "The bands have a gap of 3.72 eV, against a gap of 2.73 eV in r²SCAN with spin–orbit coupling.", "Within 0.3 eV of their bottom, the conduction bands have minima at the zone-boundary point k = (1, 0, 0) (one valley). Here k is in the reciprocal axes of the conventional cell. Valleys with a barrier of under 15 meV between them count as one.", "The highest power factor is sought among the dopings of 10¹⁷ to 10²¹ per cm³ that give the coefficient the carriers' own sign, and leave the Fermi level within 0.5 eV of the gap. At 600 and 900 K it is still rising at one of those limits. At 600 K its coefficient is under 100 μV/K in size, so the carriers' own conduction of heat would leave a poor thermoelectric.", "The remaining notes are on the crystal's structure and ground state.", "The crystal lies 8 meV per atom above another structure of this formula, a measured one (COD 1528678) in space group C2/c."], "on_the_method": {"known_error": "In our only tests with gaps over 1 eV in r²SCAN, on three oxides and TiCoSb, whose gaps reach 2.2 eV, it fell short of all 14 measured coefficients, typically by a third."}}, "run_times": {"this_property": ["r²SCAN+SOC single point with band energies, 5 runs (7 atoms, 100 k-points): from 5 s (bands at 21 k-points) to 15 s (bands at 203 k-points) on 16 vCPUs (AMD EPYC), summing to 43 s.", "r²SCAN+SOC single point with band energies (7 atoms, 100 k-points, bands at 9 k-points): 10 s on 4 vCPUs (AMD EPYC).", "Gaussian-process model of a hybrid's correction to the bands, 3 runs: 1 s each on 4 vCPUs (AMD EPYC), summing to 3 s.", "HSE06+SOC single point with band energies, 2 runs (7 atoms, 60 k-points, light settings): 33 s (bands at 20 k-points) and 37 s (bands at 28 k-points) on 16 vCPUs (AMD EPYC).", "BoltzTraP2, band interpolation and Boltzmann transport (7 atoms, 6 bands, 350 irreducible k-points): 8 s on 4 vCPUs (AMD EPYC).", "BoltzTraP2, band interpolation and search for valleys (7 atoms, 6 bands, 350 irreducible k-points): 5 s on 4 vCPUs (AMD EPYC).", "Together these used 32 vCPU-minutes."]}}